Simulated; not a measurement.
{"formula": "Rb3Ce(BO3)2", "space_group": "P-3m1", "property": "magnetic ground state among collinear orders", "method": {"name": "r²SCAN+U (U = 1 eV on Ce)", "program": "dft", "known_error": "On oxides and halides of Ce and uranium we have tested it on only two measured magnets, which are too few to give its error."}, "notes": ["The moments are spins alone, and a site's is that within a sphere whose radius is about 0.4 of its atom's shortest bond.", "The electrons with a U may settle in several states, and this is the lowest that a search found in this cell. The moment on Ce is the spin alone, without the orbital moment, which opposes the spin and is usually larger.", "In our tests on UO₂, CeO₂ and CeF₃, the gap in r²SCAN+U was about 1 to 3 eV too narrow (against the measured gaps in Chen and Kaltsoyannis, J. Phys. Chem. C 126, 11426, 2022; Lukens et al., Chemical Science, 2023; and Itoh et al., Journal of Luminescence, 2009)."], "caution": "Some of these results are doubtful; see the notes after them.", "values": {"magnetic_order": "ferromagnetic", "kind_of_order_is_decided_in_this_method": false, "net_moment_μB_per_formula_unit": 1.0, "magnetisation_T": 0.057, "site_moments_μB": {"Ce": 0.95}}, "structure": {"cell": {"a": 5.745, "c": 7.158}, "sites": [["Rb", "1a", 0, 0, 0], ["Rb", "2d", "1/3", "2/3", 0.2497], ["Ce", "1b", 0, 0, 0.5], ["B", "2d", "1/3", "2/3", 0.7001], ["O", "6i", 0.1939, 0.8061, 0.6994]], "relaxed_in": "r²SCAN+U (U = 1 eV on Ce)", "starting_structure": "a calculated one from the Alexandria database"}, "ground_state": {"method": "r²SCAN+U", "program": "dft", "energy_above_hull_meV_per_atom": 0}, "notes_on_the_results": {"notes": ["The lowest orders that were compared lie within 1 meV per magnetic atom of each other, so in this method the crystal would order only below about 10 K, if at all, unless other pairs of spins couple more strongly.", "The magnetic order is undecided, since the lowest states are too close to rank with confidence. One of them has opposed spins and no net moment, and the values are for another.", "This is the lowest state found from five collinear starts. With the full k-points, and relaxed only where that promised a gain, the best other state, in which the share of Ce–Ce pairs that are opposed is none at 5.75 Å and all at 7.16 Å, lies within 0.1 meV per Ce of it."]}}